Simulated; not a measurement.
{"formula": "ZrTiMn11", "space_group": "Cm", "property": "orbital make-up of the electronic states", "method": {"name": "r²SCAN, with Löwdin's projections of the states", "program": "our DFT code", "known_error": "In our tests on 61 crystals, our DFT code and VASP agreed within 0.05 eV on a centre and 1 point on a share nine times in ten, but another choice of orbitals often changes a share by 10 to 60% of itself, and typically moves a centre by 0.1 eV, or by 0.3 for an early metal's d and 0.7 for a metal's p."}, "notes": ["Our DFT code projects the states on free atoms' orbitals, made orthogonal by Löwdin's method, and our own script averages over energy, so counts and shares are approximate.", "A shell's centre is the mean energy of the middle 80% of its filled states, over all its element's atoms, and its marks are the means around their 10% and 90% points. Its count includes its share of the bonds, so a formally empty shell has one too.", "Energies are from the Fermi level, and states are counted down to −12 eV, or −17 for Zr 4d and Ti 3d. A shell may have gaps between its marks, so its centre is a mean and needn't be a level. Weight in a distant band can pull a mark far out, and the centre too.", "Densities of states are of both spins, and are converged to about 5%, except beside narrow peaks and in dips. Those at the Fermi level are averaged over about 0.1 eV, so beside a steep edge they take in its tail.", "The rest of the states lies in shells that aren't named, such as most elements' outer s, or in no orbital, as between the atoms. Most metals' empty p shells aren't projected on, so their neighbours' counts and shares take in part of that weight.", "The remaining notes are on the crystal's structure and ground state.", "A non-collinear magnetic order, of which none was calculated, may be lower.", "r²SCAN can give a metal moments that are too large, or that the real one lacks, and can choose the wrong order.", "r²SCAN's large moments on Mn made several metals' volumes over 5% too large in our tests."], "caution": "The crystal's structure or ground state is in some doubt; see the notes after the results.", "structure": {"cell": {"a": 10.101, "b": 8.964, "c": 5.024, "beta": 119.51}, "sites": [["Zr", "2a", 0, 0, 0], ["Ti", "2a", 0.3535, 0, 0.3569], ["Mn", "2a", 0.1972, 0, 0.7028], ["Mn", "2a", 0.6399, 0, 0.6924], ["Mn", "2a", 0.7551, 0, 0.2871], ["Mn", "4b", 0.223, 0.2569, 0.4838], ["Mn", "4b", 0.2272, 0.2386, 0.9921], ["Mn", "4b", 0.4727, 0.1516, 0.9331], ["Mn", "4b", 0.4763, 0.3013, 0.4516]], "relaxed_in": "r²SCAN", "starting_structure": "a calculated one, made by putting other elements into a structure from the Materials Project or the Crystallography Open Database and relaxing it with the learned potential PET-OMat"}, "values": {"filled_shells": {"Zr 4d": {"electrons_per_atom": 3.2, "centre_eV": -1.81, "lower_mark_eV": -4.4, "upper_mark_eV": -0.3}, "Ti 3d": {"electrons_per_atom": 3.0, "centre_eV": -1.33, "lower_mark_eV": -3.9, "upper_mark_eV": -0.2}, "Mn 3d": {"electrons_per_atom": 5.6, "centre_eV": -3.16, "lower_mark_eV": -4.4, "upper_mark_eV": -1.1}}, "states_at_the_fermi_level_per_eV_per_atom": 0.47, "mean_states_per_eV_per_atom_in_ranges_from_the_fermi_level": {"−1.5 to 0 eV": 0.82, "−0.3 to 0 eV": 0.74, "0 to 0.3 eV": 0.52, "0 to 1.5 eV": 1.18}, "shares_at_the_fermi_level_percent": {"Mn 3d": 55, "Ti 3d": 15, "Zr 4d": 11, "the rest": 19}, "states_at_the_fermi_level_per_eV_per_atom_of_its_element": {"Zr 4d": 0.66, "Ti 3d": 0.9, "Mn 3d": 0.3}}, "ground_state": {"method": "r²SCAN", "program": "our DFT code", "energy_above_hull_meV_per_atom": 72, "magnetic_order": "antiferromagnetic", "kind_of_order_is_decided_in_this_method": false}, "notes_on_the_results": {"notes": ["Within 1.5 eV of the Fermi level the density of states, per eV and atom and averaged over about 0.1 eV, is highest (1.74) at +0.80 eV. Within 1.5 eV of the Fermi level it is lowest (0.43) at +0.10 eV.", "The remaining notes are on the crystal's structure and ground state.", "The crystal's relaxation began in space group Imm2 with 13 atoms in the primitive cell, and didn't keep that symmetry.", "The magnetic order is undecided, since the lowest states are too close to rank with confidence."]}, "run_times": {"this_property": ["Our DFT code, r²SCAN single point with density of states (26 atoms, 112 k-points, 832-point k-mesh for the density of states, spin-polarised): 14 min on 16 vCPUs (AMD EPYC)."]}}